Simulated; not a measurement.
{"formula": "Sm3Os", "space_group": "Pnma", "property": "surface energy and work function", "of": {"face": "(1 0 0)", "termination": "2 Sm, with Os at 0.45 Å beneath it as cut"}, "method": {"name": "r²SCAN on a slab", "program": "our DFT code", "known_error": "In our r²SCAN tests, work functions were 0.2 eV too low on average and up to 0.7 (37 faces of 16 crystals), and five elements' mean surface energies within 21% of measurement; compounds' are untested."}, "notes": ["The surface stress is rough: in our test on one face of a metal, it went from 0.8 to 1.9 N/m with the mesh and the thickness.", "The cut breaks 26.3 Sm–Sm (3.62 to 3.85 Å) and 9.9 Sm–Os (2.78 to 3.01 Å) bonds per nm², for the two new faces together.", "The slab is bare and stoichiometric. A learned potential (PET-OMat) chose its cut and starting positions, from which r²SCAN relaxed it. A reconstruction may have been missed, and no other thickness was tried.", "The values leave out spin–orbit coupling.", "The remaining notes are on the crystal's structure and ground state.", "Sm is calculated as trivalent, with its 4f electrons held in the core, so their moment and levels are left out. Its PAW file is pslibrary's, regenerated with an added f projector that was set by agreement with VASP.", "The ground state's values with spin–orbit coupling are our DFT code's without it, plus the changes that VASP finds in r²SCAN, since our DFT code can't add it with our PAW files that hold 4f electrons in the core."], "caution": "Some of these results are doubtful; see the notes after them.", "values": {"surface_energy_J_per_m2": 1.04, "work_function_eV": 2.71, "tensile_surface_stress_averaged_over_directions_N_per_m": 1.3, "outer_atoms_move_out_from_slab_middle_A": {"Sm": -0.35}}, "structure": {"cell": {"a": 7.435, "b": 9.354, "c": 6.502}, "sites": [["Sm", "4c", 0.0456, 0.25, 0.1345], ["Sm", "8d", 0.1735, 0.0657, 0.6718], ["Os", "4c", 0.3875, 0.25, 0.9611]], "relaxed_in": "r²SCAN", "starting_structure": "a calculated one from the Materials Project", "slab": {"atoms": 32, "thickness_A": 14.9, "surface_cell": {"a": 6.5, "b": 9.35, "gamma": 90.0}}}, "ground_state": {"method": "r²SCAN", "program": "our DFT code", "energy_above_hull_meV_per_atom": 0, "magnetic_order_without_4f_moments": "none"}, "notes_on_the_results": {"notes": ["Relaxing moves Os atoms by up to 2.0 Å, so the values are of a face that has rearranged, and may no longer end as it was cut."]}, "run_times": {"this_property": ["The learned potential PET-OMat, first guess at the structure, which DFT may not use (16 atoms): 8 s on 4 vCPUs (AMD EPYC).", "The learned potential PET-OMat, screening and relaxations of candidate slabs, 3 runs (at most 112 atoms): from 44 s (1 face) to 2.8 min (14 faces) on 16 vCPUs, summing to 4.8 min.", "Our DFT code, r²SCAN relaxation in a fixed cell, 4 runs (32 atoms, cell with vacuum): from 59 s (30 k-points, 5 steps) to 84 s (20 k-points, 6 steps) on 16 vCPUs, summing to 4.8 min.", "Our DFT code, r²SCAN single point, 7 runs: from 24 s (16 atoms, 480 k-points) to 2.9 min (32 atoms, 72 k-points, cell with vacuum) on 16 vCPUs, summing to 8.9 min.", "Together these used 4.9 vCPU-hours.", "These runs were for 4 cuts of its faces together."]}}